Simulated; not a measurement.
{"material": "Al₀.₅Ga₀.₅N/In₀.₂₅Al₀.₃₇₅Ga₀.₃₇₅N on GaN(0001)", "family": "junctions of wurtzite nitrides and oxides", "design": {"substrate": "GaN", "face": "0001", "first": "Al0.5Ga0.5N", "second": "In0.25Al0.375Ga0.375N"}, "junction": "Al₀.₅Ga₀.₅N/In₀.₂₅Al₀.₃₇₅Ga₀.₃₇₅N on GaN(0001)", "substrate": "GaN", "face": "0001", "method": "VASP 6.6.1, with our DFT code for larger cells. Each layer is strained to the substrate's lattice and relaxed in r²SCAN+rVV10. Its band edges are HSE06's, plus the shift that spin–orbit coupling gives the valence edge in r²SCAN. A superlattice of the two, relaxed in r²SCAN, lines them up. An alloy's conduction edge is the centre of its lowest unfolded valley. For both layers, our DFT code then relaxed the small cell and several random ones of 256 atoms in r²SCAN+rVV10, under the same strain, and calculated their levels in HSE06. The random cells' mean edges take the place of the small cell's. They are lined up with that cell by the mean potential at their atoms. The two programs' energies are matched at the small cell's highest filled and lowest empty levels, and our DFT code's unfolded weights are scaled to match VASP's in the small cell. The superlattice, the spin–orbit shift and the structures that are shown are the small cell's.", "check_against_measurements": {"summary": "Against ten measured wurtzite junctions, all with GaN or ZnO as one side, changes in the barrier for holes were worse than predicting none. That comes from ScAlN on GaN, which missed a second-hand value (Jin et al., 2020, as quoted by Lonergan et al., 2026) by 0.79 eV. Our DFT code gives the same barrier within 0.01, and the cause is unchecked. Scandium was left out of these rules after that was seen. The other nine missed by 0.07 on average, where their measured barriers average only 0.11 and none is over 0.25, so they miss the bar too. Of four barriers for electrons, two came out at about half the measured value, and one at over twice it. Larger barriers are unchecked, and the gaps weren't scored.", "properties": {"barrier for electrons": {"bar": "missed, with only four measured junctions against the six needed, which were 0.18 eV off on barriers that average 0.33", "least_change_taken_as_resolved": "0.35 eV"}, "barrier for holes": {"bar": "missed, with an error in a change of 0.25 eV, or 0.09 without one junction with scandium, where predicting no change has 0.17 and the bar is half of that", "least_change_taken_as_resolved": "0.35 eV"}}, "failed": {"barrier for holes, counting one junction with scandium, which was then left out of the family": "an error in a change of 0.25 eV, against a bar of 0.09 and 0.17 for predicting no change"}}, "limits": "The atoms are at rest and the interfaces abrupt. Each layer is taken as coherent and uniform, whether or not it could be grown so. This method's gaps are mostly too small, by up to about 0.3 eV in cubic III–V compounds, 0.5 in cubic II–VI ones and 0.9 in ZnO, so it can close a narrow gap that is really open. On this polar face the layers' polarisation gives them fields. The barriers are the steps at the interfaces, without those. In the second layer, the small cell lines indium up in a chain, which tends to lift and split its top valence levels. That is why the edges are from larger cells. The splitting and the structures that are shown, the superlattice's too, have the chain, and aren't the random alloy's. The random cells' standard errors are only from the scatter between them, and their edges aren't known to have converged with their size. In the second layer, the highest level of some random cells is a tail state with little of Γ's weight, and their band itself lies lower. The line-up is the mean over two cuts of the alloy's cell, of which the first is shown. The check against measurements was made without the larger cells, so it doesn't test that step.", "definition": "A barrier is the step in energy that a carrier meets in passing from the first layer into the second, as the mean of the superlattice's two interfaces. For electrons it is the second layer's conduction edge less the first's, and for holes the first layer's valence edge less the second's.", "barriers_eV": {"HSE06": {"electrons": -0.874, "holes": -0.298}, "HSE06 with spin–orbit coupling": {"electrons": -0.874, "holes": -0.298}}, "alignment_as_calculated": "of type I, with both carriers in the second layer, though its smaller barrier is near enough to zero for the method's error to change the type", "fields_along_0001_in_the_superlattices_layers_MV_per_cm": [3.8, -3.4], "first_layer": {"material": "Al0.5Ga0.5N", "cell": "one special quasirandom structure of 32 atoms, and 6 random cells of 256 for its edges", "unstrained_a_by_Vegards_law_A": 3.142, "mean_strain_in_plane_percent": 1.27, "strain_along_growth_axis_percent": -0.5, "mean_tensile_stress_in_plane_GPa": 6.0, "mean_bond_lengths_A": {"Al–N": 1.906, "Ga–N": 1.957}, "band_gap_eV": {"HSE06": 4.101, "HSE06 with spin–orbit coupling": 4.102}, "standard_errors_of_the_random_cells_mean_eV": {"valence_edge": 0.003, "conduction_edge": 0.002, "gap": 0.003}, "small_cells_HSE06_valleys_above_its_own_conduction_edge_eV": {"Γ": [0.0], "U": [1.61, 1.62, 1.62], "K": [2.23], "M": [2.25, 2.27, 2.3]}, "small_cells_r2SCAN_splitting_of_top_two_valence_bands_by_strain_and_its_low_symmetry_eV": 0.084, "small_cells_own_highest_level_above_the_valence_edge_eV": -0.021, "structure_before_relaxing": {"cell_A": [[6.364, 0.0, 0.0], [-3.182, 5.511, 0.0], [0.0, 0.0, 10.075]], "symbols": ["Al", "N", "Al", "N", "Ga", "N", "Ga", "N", "Al", "N", "Al", "N", "Ga", "N", "Ga", "N", "Al", "N", "Ga", "N", "Al", "N", "Ga", "N", "Ga", "N", "Al", "N", "Ga", "N", "Al", "N"], "positions_A": [[0.0, 1.837, 1.259], [0.0, 1.837, 3.149], [1.591, 0.919, 3.778], [1.591, 0.919, 0.63], [0.0, 1.837, 6.297], [0.0, 1.837, 8.186], [1.591, 0.919, 8.816], [1.591, 0.919, 5.667], [-1.591, 4.593, 1.259], [-1.591, 4.593, 3.149], [0.0, 3.674, 3.778], [0.0, 3.674, 0.63], [-1.591, 4.593, 6.297], [-1.591, 4.593, 8.186], [0.0, 3.674, 8.816], [0.0, 3.674, 5.667], [3.182, 1.837, 1.259], [3.182, 1.837, 3.149], [4.773, 0.919, 3.778], [4.773, 0.919, 0.63], [3.182, 1.837, 6.297], [3.182, 1.837, 8.186], [4.773, 0.919, 8.816], [4.773, 0.919, 5.667], [1.591, 4.593, 1.259], [1.591, 4.593, 3.149], [3.182, 3.674, 3.778], [3.182, 3.674, 0.63], [1.591, 4.593, 6.297], [1.591, 4.593, 8.186], [3.182, 3.674, 8.816], [3.182, 3.674, 5.667]]}, "structure_after_relaxing": {"cell_A": [[6.364, 0.0, 0.0], [-3.182, 5.511, 0.0], [0.0, 0.0, 10.101]], "symbols": ["Al", "N", "Al", "N", "Ga", "N", "Ga", "N", "Al", "N", "Al", "N", "Ga", "N", "Ga", "N", "Al", "N", "Ga", "N", "Al", "N", "Ga", "N", "Ga", "N", "Al", "N", "Ga", "N", "Al", "N"], "positions_A": [[0.003, 1.836, 1.266], [0.034, 1.854, 3.161], [1.595, 0.919, 3.743], [1.593, 0.917, 0.713], [0.009, 1.838, 6.275], [0.005, 1.837, 8.224], [1.597, 0.92, 8.846], [1.63, 0.937, 5.647], [-1.597, 4.591, 1.264], [-1.597, 4.592, 3.171], [-0.006, 3.673, 3.743], [-0.037, 3.654, 0.701], [-1.593, 4.594, 6.276], [-1.627, 4.577, 8.237], [-0.005, 3.676, 8.846], [-0.002, 3.676, 5.636], [3.18, 1.844, 1.257], [3.146, 1.862, 3.148], [4.768, 0.926, 3.761], [4.771, 0.96, 0.695], [3.174, 1.842, 6.285], [3.175, 1.879, 8.19], [4.765, 0.925, 8.831], [4.736, 0.938, 5.715], [1.6, 4.587, 1.256], [1.596, 4.553, 3.208], [3.188, 3.669, 3.759], [3.223, 3.651, 0.635], [1.595, 4.584, 6.285], [1.625, 4.571, 8.251], [3.185, 3.668, 8.833], [3.185, 3.631, 5.653]]}}, "second_layer": {"material": "In0.25Al0.375Ga0.375N", "cell": "one special quasirandom structure of 32 atoms, and 12 random cells of 256 for its edges", "unstrained_a_by_Vegards_law_A": 3.242, "mean_strain_in_plane_percent": -1.85, "strain_along_growth_axis_percent": 1.39, "mean_tensile_stress_in_plane_GPa": -7.4, "mean_bond_lengths_A": {"Al–N": 1.9, "Ga–N": 1.949, "In–N": 2.093}, "band_gap_eV": {"HSE06": 2.929, "HSE06 with spin–orbit coupling": 2.93}, "standard_errors_of_the_random_cells_mean_eV": {"valence_edge": 0.017, "conduction_edge": 0.006, "gap": 0.022}, "small_cells_HSE06_valleys_above_its_own_conduction_edge_eV": {"Γ": [0.0], "U": [2.13, 2.16, 2.14], "K": [2.75], "M": [3.14, 3.16, 3.13]}, "small_cells_r2SCAN_splitting_of_top_two_valence_bands_by_strain_and_its_low_symmetry_eV": 0.133, "small_cells_own_highest_level_above_the_valence_edge_eV": 0.043, "structure_before_relaxing": {"cell_A": [[6.364, 0.0, 0.0], [-3.182, 5.511, 0.0], [0.0, 0.0, 10.588]], "symbols": ["Al", "N", "Ga", "N", "In", "N", "Al", "N", "In", "N", "Ga", "N", "Al", "N", "Ga", "N", "Al", "N", "In", "N", "Ga", "N", "Al", "N", "In", "N", "Ga", "N", "Al", "N", "Ga", "N"], "positions_A": [[0.0, 1.837, 1.324], [0.0, 1.837, 3.309], [1.591, 0.919, 3.97], [1.591, 0.919, 0.662], [0.0, 1.837, 6.618], [0.0, 1.837, 8.603], [1.591, 0.919, 9.265], [1.591, 0.919, 5.956], [-1.591, 4.593, 1.324], [-1.591, 4.593, 3.309], [0.0, 3.674, 3.97], [0.0, 3.674, 0.662], [-1.591, 4.593, 6.618], [-1.591, 4.593, 8.603], [0.0, 3.674, 9.265], [0.0, 3.674, 5.956], [3.182, 1.837, 1.324], [3.182, 1.837, 3.309], [4.773, 0.919, 3.97], [4.773, 0.919, 0.662], [3.182, 1.837, 6.618], [3.182, 1.837, 8.603], [4.773, 0.919, 9.265], [4.773, 0.919, 5.956], [1.591, 4.593, 1.324], [1.591, 4.593, 3.309], [3.182, 3.674, 3.97], [3.182, 3.674, 0.662], [1.591, 4.593, 6.618], [1.591, 4.593, 8.603], [3.182, 3.674, 9.265], [3.182, 3.674, 5.956]]}, "structure_after_relaxing": {"cell_A": [[6.364, 0.0, 0.0], [-3.182, 5.511, 0.0], [0.0, 0.0, 10.616]], "symbols": ["Al", "N", "Ga", "N", "In", "N", "Al", "N", "In", "N", "Ga", "N", "Al", "N", "Ga", "N", "Al", "N", "In", "N", "Ga", "N", "Al", "N", "In", "N", "Ga", "N", "Al", "N", "Ga", "N"], "positions_A": [[0.013, 1.844, 1.227], [0.097, 1.904, 3.17], [1.607, 0.954, 3.953], [1.599, 1.034, 0.588], [0.031, 1.825, 6.722], [-0.002, 1.782, 8.82], [1.599, 0.92, 9.311], [1.693, 0.841, 5.907], [-1.605, 4.586, 1.366], [-1.6, 4.581, 3.487], [0.012, 3.659, 4.045], [-0.014, 3.546, 0.547], [-1.575, 4.608, 6.622], [-1.59, 4.657, 8.556], [-0.014, 3.685, 9.258], [0.007, 3.796, 6.006], [3.168, 1.848, 1.236], [3.089, 1.918, 3.155], [4.763, 0.966, 3.996], [4.763, 1.047, 0.609], [3.168, 1.819, 6.701], [3.169, 1.782, 8.655], [4.754, 0.923, 9.309], [4.681, 0.831, 6.095], [1.602, 4.573, 1.324], [1.603, 4.484, 3.428], [3.173, 3.643, 4.081], [3.194, 3.529, 0.499], [1.579, 4.589, 6.682], [1.582, 4.64, 8.601], [3.186, 3.67, 9.204], [3.18, 3.697, 6.074]]}}, "superlattice_before_relaxing": {"cell_A": [[6.364, 0.0, 0.0], [-3.182, 5.511, 0.0], [0.0, 0.0, 31.075]], "symbols": ["Al", "N", "Al", "N", "Ga", "N", "Ga", "N", "Al", "N", "Al", "N", "Ga", "N", "Ga", "N", "Al", "N", "Ga", "N", "Al", "N", "Ga", "N", "Ga", "N", "Al", "N", "Ga", "N", "Al", "N", "Al", "N", "Al", "N", "Al", "N", "Al", "N", "Al", "N", "Ga", "N", "Ga", "N", "Al", "N", "Al", "N", "Ga", "N", "In", "N", "Al", "N", "In", "N", "Ga", "N", "Al", "N", "Ga", "N", "Al", "N", "In", "N", "Ga", "N", "Al", "N", "In", "N", "Ga", "N", "Al", "N", "Ga", "N", "Al", "N", "Ga", "N", "In", "N", "Ga", "N", "Al", "N", "In", "N", "In", "N", "Ga", "N"], "positions_A": [[0.003, 1.836, 1.266], [0.034, 1.854, 3.161], [1.595, 0.919, 3.743], [1.593, 0.917, 0.713], [0.009, 1.838, 6.275], [0.005, 1.837, 8.224], [1.597, 0.92, 8.846], [1.63, 0.937, 5.647], [-1.597, 4.591, 1.264], [-1.597, 4.592, 3.171], [-0.006, 3.673, 3.743], [-0.037, 3.654, 0.701], [-1.593, 4.594, 6.276], [-1.627, 4.577, 8.237], [-0.005, 3.676, 8.846], [-0.002, 3.676, 5.636], [3.18, 1.844, 1.257], [3.146, 1.862, 3.148], [4.768, 0.926, 3.761], [4.771, 0.96, 0.695], [3.174, 1.842, 6.285], [3.175, 1.879, 8.19], [4.765, 0.925, 8.831], [4.736, 0.938, 5.715], [1.6, 4.587, 1.256], [1.596, 4.553, 3.208], [3.188, 3.669, 3.759], [3.223, 3.651, 0.635], [1.595, 4.584, 6.285], [1.625, 4.571, 8.251], [3.185, 3.668, 8.833], [3.185, 3.631, 5.653], [0.003, 1.836, 11.366], [0.034, 1.854, 13.262], [1.595, 0.919, 13.844], [1.593, 0.917, 10.814], [-1.597, 4.591, 11.365], [-1.597, 4.592, 13.272], [-0.006, 3.673, 13.844], [-0.037, 3.654, 10.802], [3.18, 1.844, 11.358], [3.146, 1.862, 13.249], [4.768, 0.926, 13.862], [4.771, 0.96, 10.796], [1.6, 4.587, 11.357], [1.596, 4.553, 13.309], [3.188, 3.669, 13.86], [3.223, 3.651, 10.735], [0.013, 1.844, 16.379], [0.097, 1.904, 18.322], [1.607, 0.954, 19.105], [1.599, 1.034, 15.74], [0.031, 1.825, 21.873], [-0.002, 1.782, 23.971], [1.599, 0.92, 24.462], [1.693, 0.841, 21.058], [-1.605, 4.586, 16.518], [-1.6, 4.581, 18.638], [0.012, 3.659, 19.196], [-0.014, 3.546, 15.698], [-1.575, 4.608, 21.773], [-1.59, 4.657, 23.707], [-0.014, 3.685, 24.41], [0.007, 3.796, 21.157], [3.168, 1.848, 16.388], [3.089, 1.918, 18.306], [4.763, 0.966, 19.147], [4.763, 1.047, 15.76], [3.168, 1.819, 21.852], [3.169, 1.782, 23.807], [4.754, 0.923, 24.46], [4.681, 0.831, 21.247], [1.602, 4.573, 16.476], [1.603, 4.484, 18.579], [3.173, 3.643, 19.232], [3.194, 3.529, 15.65], [1.579, 4.589, 21.834], [1.582, 4.64, 23.752], [3.186, 3.67, 24.356], [3.18, 3.697, 21.225], [0.013, 1.844, 26.994], [0.097, 1.904, 28.937], [1.607, 0.954, 29.72], [1.599, 1.034, 26.355], [-1.605, 4.586, 27.133], [-1.6, 4.581, 29.254], [0.012, 3.659, 29.812], [-0.014, 3.546, 26.314], [3.168, 1.848, 27.003], [3.089, 1.918, 28.922], [4.763, 0.966, 29.763], [4.763, 1.047, 26.376], [1.602, 4.573, 27.091], [1.603, 4.484, 29.195], [3.173, 3.643, 29.848], [3.194, 3.529, 26.266]]}, "superlattice_after_relaxing": {"cell_A": [[6.364, 0.0, 0.0], [-3.182, 5.511, 0.0], [0.0, 0.0, 31.075]], "symbols": ["Al", "N", "Al", "N", "Ga", "N", "Ga", "N", "Al", "N", "Al", "N", "Ga", "N", "Ga", "N", "Al", "N", "Ga", "N", "Al", "N", "Ga", "N", "Ga", "N", "Al", "N", "Ga", "N", "Al", "N", "Al", "N", "Al", "N", "Al", "N", "Al", "N", "Al", "N", "Ga", "N", "Ga", "N", "Al", "N", "Al", "N", "Ga", "N", "In", "N", "Al", "N", "In", "N", "Ga", "N", "Al", "N", "Ga", "N", "Al", "N", "In", "N", "Ga", "N", "Al", "N", "In", "N", "Ga", "N", "Al", "N", "Ga", "N", "Al", "N", "Ga", "N", "In", "N", "Ga", "N", "Al", "N", "In", "N", "In", "N", "Ga", "N"], "positions_A": [[0.015, 1.835, 1.299], [0.045, 1.855, 3.179], [1.595, 0.913, 3.769], [1.589, 0.933, 0.648], [0.008, 1.838, 6.282], [0.006, 1.839, 8.221], [1.601, 0.92, 8.842], [1.631, 0.932, 5.657], [-1.593, 4.592, 1.234], [-1.593, 4.596, 3.149], [-0.008, 3.674, 3.758], [-0.039, 3.628, 0.667], [-1.594, 4.59, 6.29], [-1.626, 4.574, 8.238], [-0.002, 3.677, 8.852], [-0.004, 3.677, 5.639], [3.164, 1.835, 1.294], [3.134, 1.857, 3.168], [4.768, 0.922, 3.765], [4.772, 0.963, 0.803], [3.177, 1.843, 6.287], [3.178, 1.883, 8.184], [4.767, 0.925, 8.829], [4.737, 0.937, 5.712], [1.59, 4.568, 1.27], [1.592, 4.545, 3.213], [3.189, 3.669, 3.762], [3.218, 3.629, 0.668], [1.597, 4.582, 6.291], [1.628, 4.569, 8.248], [3.187, 3.668, 8.842], [3.188, 3.632, 5.649], [0.006, 1.831, 11.355], [0.036, 1.843, 13.231], [1.594, 0.935, 13.854], [1.596, 0.917, 10.796], [-1.594, 4.597, 11.369], [-1.591, 4.603, 13.269], [-0.008, 3.653, 13.826], [-0.034, 3.656, 10.801], [3.183, 1.837, 11.35], [3.152, 1.847, 13.228], [4.777, 0.95, 13.891], [4.774, 0.96, 10.78], [1.6, 4.597, 11.369], [1.596, 4.567, 13.32], [3.195, 3.654, 13.828], [3.223, 3.653, 10.739], [0.028, 1.853, 16.43], [0.106, 1.909, 18.36], [1.61, 0.946, 19.118], [1.594, 1.045, 15.759], [0.027, 1.826, 21.862], [-0.005, 1.785, 23.965], [1.596, 0.924, 24.444], [1.693, 0.837, 21.072], [-1.591, 4.582, 16.503], [-1.597, 4.579, 18.637], [0.013, 3.666, 19.207], [-0.012, 3.52, 15.675], [-1.578, 4.608, 21.776], [-1.595, 4.659, 23.709], [-0.016, 3.689, 24.395], [0.005, 3.8, 21.169], [3.162, 1.854, 16.421], [3.084, 1.916, 18.334], [4.764, 0.961, 19.14], [4.778, 1.06, 15.864], [3.168, 1.821, 21.846], [3.167, 1.787, 23.804], [4.751, 0.927, 24.444], [4.679, 0.83, 21.247], [1.597, 4.556, 16.469], [1.603, 4.48, 18.582], [3.174, 3.646, 19.233], [3.201, 3.52, 15.67], [1.579, 4.591, 21.831], [1.581, 4.643, 23.752], [3.183, 3.673, 24.351], [3.179, 3.7, 21.23], [0.009, 1.846, 26.959], [0.094, 1.897, 28.893], [1.587, 0.968, 29.718], [1.597, 1.041, 26.335], [-1.605, 4.601, 27.112], [-1.594, 4.598, 29.241], [0.002, 3.635, 29.775], [-0.018, 3.554, 26.302], [3.163, 1.848, 26.982], [3.083, 1.902, 28.905], [4.773, 0.979, 29.748], [4.757, 1.053, 26.36], [1.593, 4.584, 27.076], [1.59, 4.494, 29.194], [3.176, 3.639, 29.783], [3.189, 3.537, 26.269]]}, "run_times": ["r²SCAN+rVV10 relaxation of the 32-atom cell in our DFT code, 2 runs (32 atoms): 19 to 72 s each on 16 vCPUs (AMD EPYC, Intel Xeon).", "HSE06 levels of the 32-atom cell in our DFT code, 2 runs (32 atoms): 23 to 26 s each on 16 vCPUs (AMD EPYC, Intel Xeon).", "r²SCAN+rVV10 relaxation of a random cell of 256 atoms in our DFT code, 18 runs (256 atoms): 116 to 450 s each on 32 vCPUs (AMD EPYC, Intel Xeon).", "HSE06 levels of a random cell of 256 atoms in our DFT code, 6 runs (256 atoms): 12 to 20 s each on one H200.", "HSE06 levels of a random cell of 256 atoms in our DFT code, 6 runs (256 atoms): 112 to 436 s each on 32 vCPUs (AMD EPYC, Intel Xeon).", "HSE06 levels of a random cell of 256 atoms in our DFT code, 6 runs (256 atoms): 15 to 23 s each on one H100."]}